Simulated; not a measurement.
{"formula": "NpB12H12", "space_group": "P1", "property": "refractive index and optical absorption", "method": {"name": "r²SCAN by independent particles, moved to HSE06's gap, without excitons, local fields, phonons or spin–orbit coupling", "program": "dft", "known_error": "We have no test on magnets, and in our tests on 54 other crystals with direct gaps over 1.2 eV, it missed the refractive index measured below the gap by 3% on average."}, "notes": ["Spin–orbit coupling, which is left out, splits a partly filled f shell, and may change the gap and this spectrum markedly.", "The onsets share the error of HSE06's gap. We have no test on such magnets, and in our tests on four magnetic dioxides of actinides HSE06 missed the measured gap by 0.3 eV on average.", "Coordinates of k are in the reciprocal axes of the conventional cell.", "The remaining notes are on the crystal's structure and ground state.", "A partly filled 5f shell has several states in r²SCAN, and a calculation can end in one that is up to 0.1 eV per atom above the lowest, with another gap and another ranking of the magnetic orders. An order of the 5f electrons can distort a crystal far more here than it really does: in our tests it strained a cubic one by 3.5%.", "The ground state's moments on neptunium are the spins alone, without the orbital moments that spin–orbit coupling brings. The real moments on neptunium, and their order, may be quite different, or they may vanish.", "r²SCAN puts the filled 5f levels of neptunium too high and the empty ones too low, so the real gap may be much wider than r²SCAN's.", "r²SCAN can choose the wrong magnetic order, or give one to a crystal that really has none."], "caution": "Some of these results are doubtful; see the notes after them.", "values": {"refractive_index_at_long_wavelengths": 2.03, "electronic_permittivity": 4.12, "refractive_index_at_589_nm": 2.13, "refractive_index_at_589_nm_by_polarisation": {"at 45° from a": 2.04, "at 41° from c": 2.13, "at 11° from b": 2.22}, "birefringence_at_long_wavelengths": 0.048, "birefringence_at_589_nm": 0.185, "abbe_number": null, "onset_of_direct_absorption_at_1_per_μm_eV": 1.72, "onset_above_band_gap_eV": 0.02, "onset_of_direct_absorption_at_10_per_μm_eV": 3.13, "direct_absorption_at_589_nm_per_μm": 4.6, "efficiency_of_an_ideal_solar_cell_0.5_μm_thick_by_direct_absorption_percent": 28.2}, "structure": {"cell": {"a": 6.836, "b": 12.146, "c": 13.164, "alpha": 62.69, "beta": 75.09, "gamma": 88.75}, "sites": [["Np", "1a", 0, 0, 0], ["Np", "1a", 0.2445, 0.5657, 0.5], ["Np", "1a", 0.4994, 0.5003, 0.9993], ["Np", "1a", 0.7457, 0.0843, 0.5007], ["B", "1a", 0.0062, 0.1718, 0.2546], ["B", "1a", 0.014, 0.1796, 0.7499], ["B", "1a", 0.0182, 0.293, 0.6032], ["B", "1a", 0.0323, 0.2291, 0.0163], ["B", "1a", 0.0762, 0.0375, 0.7485], ["B", "1a", 0.0798, 0.2193, 0.5123], ["B", "1a", 0.0827, 0.3344, 0.163], ["B", "1a", 0.097, 0.3696, 0.0161], ["B", "1a", 0.1145, 0.0622, 0.6003], ["B", "1a", 0.1764, 0.2269, 0.1104], ["B", "1a", 0.1795, 0.7795, 0.1558], ["B", "1a", 0.2288, 0.293, 0.6583], ["B", "1a", 0.2594, 0.6386, 0.2485], ["B", "1a", 0.2644, 0.1367, 0.7476], ["B", "1a", 0.2705, 0.3164, 0.5116], ["B", "1a", 0.2733, 0.6737, 0.1], ["B", "1a", 0.3257, 0.7786, 0.2498], ["B", "1a", 0.3267, 0.0631, 0.6556], ["B", "1a", 0.3285, 0.1741, 0.5097], ["B", "1a", 0.3445, 0.8361, 0.0106], ["B", "1a", 0.3758, 0.9015, 0.1016], ["B", "1a", 0.4182, 0.6234, 0.6617], ["B", "1a", 0.4225, 0.2202, 0.5993], ["B", "1a", 0.4751, 0.6083, 0.1609], ["B", "1a", 0.4902, 0.785, 0.6081], ["B", "1a", 0.4923, 0.6741, 0.7538], ["B", "1a", 0.5087, 0.6721, 0.2523], ["B", "1a", 0.5297, 0.731, 0.0141], ["B", "1a", 0.5739, 0.7146, 0.5154], ["B", "1a", 0.5763, 0.5354, 0.7508], ["B", "1a", 0.5816, 0.8349, 0.162], ["B", "1a", 0.593, 0.8715, 0.0148], ["B", "1a", 0.6247, 0.5607, 0.602], ["B", "1a", 0.6765, 0.7293, 0.107], ["B", "1a", 0.6816, 0.281, 0.1541], ["B", "1a", 0.6952, 0.7955, 0.6641], ["B", "1a", 0.7469, 0.82, 0.5174], ["B", "1a", 0.748, 0.6425, 0.7517], ["B", "1a", 0.7572, 0.1395, 0.2492], ["B", "1a", 0.7747, 0.1739, 0.1], ["B", "1a", 0.8258, 0.2802, 0.2487], ["B", "1a", 0.8292, 0.6814, 0.5133], ["B", "1a", 0.8297, 0.572, 0.6586], ["B", "1a", 0.8492, 0.3361, 0.0097], ["B", "1a", 0.8794, 0.4021, 0.1004], ["B", "1a", 0.9065, 0.7324, 0.6052], ["B", "1a", 0.9237, 0.1337, 0.6596], ["B", "1a", 0.9731, 0.1071, 0.1636], ["H", "1a", 0.0027, 0.0004, 0.1892], ["H", "1a", 0.0029, 0.7959, 0.1759], ["H", "1a", 0.0091, 0.9373, 0.833], ["H", "1a", 0.0163, 0.2515, 0.4269], ["H", "1a", 0.0622, 0.1117, 0.3423], ["H", "1a", 0.072, 0.9822, 0.5774], ["H", "1a", 0.0766, 0.7725, 0.5849], ["H", "1a", 0.1117, 0.2145, 0.9311], ["H", "1a", 0.1391, 0.5563, 0.3325], ["H", "1a", 0.1691, 0.6169, 0.0751], ["H", "1a", 0.1901, 0.3899, 0.1881], ["H", "1a", 0.2125, 0.4535, 0.9318], ["H", "1a", 0.2443, 0.5842, 0.6836], ["H", "1a", 0.2537, 0.7953, 0.3345], ["H", "1a", 0.2648, 0.3731, 0.6829], ["H", "1a", 0.2851, 0.8925, 0.9241], ["H", "1a", 0.33, 0.1084, 0.8321], ["H", "1a", 0.339, 0.0063, 0.0774], ["H", "1a", 0.3445, 0.4142, 0.4258], ["H", "1a", 0.3477, 0.2045, 0.094], ["H", "1a", 0.3692, 0.8579, 0.589], ["H", "1a", 0.3716, 0.67, 0.8407], ["H", "1a", 0.4341, 0.9806, 0.6759], ["H", "1a", 0.4382, 0.1713, 0.4238], ["H", "1a", 0.5053, 0.2982, 0.1731], ["H", "1a", 0.506, 0.5019, 0.1859], ["H", "1a", 0.5121, 0.7426, 0.4301], ["H", "1a", 0.5178, 0.4336, 0.835], ["H", "1a", 0.568, 0.6116, 0.3389], ["H", "1a", 0.5974, 0.4802, 0.5766], ["H", "1a", 0.6008, 0.253, 0.5728], ["H", "1a", 0.6049, 0.7174, 0.9281], ["H", "1a", 0.6344, 0.0589, 0.333], ["H", "1a", 0.6706, 0.1173, 0.0748], ["H", "1a", 0.6891, 0.8906, 0.1868], ["H", "1a", 0.7067, 0.957, 0.9308], ["H", "1a", 0.7209, 0.877, 0.6893], ["H", "1a", 0.7464, 0.0975, 0.6853], ["H", "1a", 0.7517, 0.2991, 0.3323], ["H", "1a", 0.7928, 0.3936, 0.9223], ["H", "1a", 0.8119, 0.6168, 0.8366], ["H", "1a", 0.8135, 0.9199, 0.4331], ["H", "1a", 0.8442, 0.5074, 0.0751], ["H", "1a", 0.8486, 0.7085, 0.0889], ["H", "1a", 0.8994, 0.1813, 0.8355], ["H", "1a", 0.912, 0.3759, 0.582], ["H", "1a", 0.9454, 0.6823, 0.4271], ["H", "1a", 0.9467, 0.4941, 0.6818]], "relaxed_in": "r²SCAN", "starting_structure": "a guess, made by putting other elements into another crystal's structure, and relaxing or resizing it with learned potentials"}, "ground_state": {"method": "r²SCAN", "program": "dft", "energy_above_hull_meV_per_atom": 0, "magnetic_order": "ferromagnetic", "kind_of_order_is_decided_in_this_method": false}, "notes_on_the_results": {"notes": ["Every transition is moved up by 1.13 eV, which makes the least direct gap 1.70 eV, as in HSE06. That is also its band gap, to within 0.02 eV.", "The transition across r²SCAN's least direct gap, at the zone-boundary point k = (0.5, 0.5, 0.5), is forbidden or nearly so: its Kane energy 2|p|²/m is under 0.01 eV. No transition at that point up to 3.0 eV higher has a mean Kane energy of 1 eV.", "The polarisations' onsets lie close together: their spread, from where one reaches 1 per μm to where all do, is 0.02 eV.", "Up to 9 eV, the mean ε₂, smoothed by 0.1 eV, has peaks of 1.4 at 3.2 eV and 7.6 at 8.1 eV.", "Light of 589 nm lies above the direct gap, so the index there is the real part of a complex one, which we haven't tested and which can change fast with the wavelength. The mean index doesn't rise from 656 nm to 486, where it is 2.12 and 2.03, so it has no Abbe number.", "Sunlight (AM1.5G) offers 22.6 mA/cm² above the band gap of 1.69 eV, of which a film 500 nm thick on a mirror, with no reflection at its front, absorbs 21.9. With only the radiative loss of a perfect absorber with that gap, a film's efficiency would be 28.2%. That is as uncertain as the absorption near the edge.", "The shift exceeds the gap that it corrects, so the strength of the absorption near the edge is uncertain. Where that absorption is strong, the index is uncertain too, even at long wavelengths. In a magnet one shift for all transitions is crude, and those within an ion's own shell, which colour many such crystals, are missing. With Np, spin–orbit coupling could lower the edge by anything from almost nothing to about 1.2 eV, and no value from this spectrum is corrected for that. If p, d or f levels of Np form a band edge, spin–orbit coupling mixes them, which can brighten a weak or forbidden transition, though not one that parity forbids. r²SCAN misplaces the f levels of Np, so the transitions from or to them are unreliable.", "The remaining notes are on the crystal's structure and ground state.", "The crystal's relaxation began in space group P31c with 50 atoms in the primitive cell, and didn't keep that symmetry.", "The magnetic order is undecided, since the lowest states are too close to rank with confidence."]}, "run_times": {"this_property": ["HSE06 single point with band energies, 2 runs (100 atoms, 8 k-points, bands at 4 k-points, spin-polarised): 65 min to 2.2 h each on 32 vCPUs (Intel Xeon).", "PBEsol+U single point, 2 runs (100 atoms, 4 k-points, spin-polarised): 22 s to 2.3 min each on 16 vCPUs.", "PBEsol+U search for the lowest filling of the orbitals (100 atoms, 4 k-points, spin-polarised, light settings): 1.7 min on 16 vCPUs (Intel Xeon).", "r²SCAN single point with independent-particle optics, 2 runs (100 atoms, 72 k-points, spin-polarised): 29 min (1 k-point for the optics, 166 empty bands) and 66 min (280 empty bands, k·p interpolation between the k-points) on 16 vCPUs.", "r²SCAN single point with independent-particle optics, with its SCF unconverged (100 atoms, 72 k-points, 1 k-point for the optics, 166 empty bands, spin-polarised): 47 min on 16 vCPUs (Intel Xeon).", "Together these used 143 vCPU-hours."]}}